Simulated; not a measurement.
{"formula": "K2Li2NpS4", "space_group": "C2/m", "property": "Bader charges", "method": {"name": "r²SCAN, with Bader's analysis of the density", "program": "our DFT code", "known_error": "In our tests on over 100 crystals, our DFT code's and VASP's mean charges of an element differed by 0.01 e in the median, and by about 0.3 e at most, in perchlorates, where our DFT code's match a calculation with all the electrons."}, "notes": ["Sites are numbered by element in the order of the structure's list, and are given only where an element's atoms differ by 0.05 e or more.", "A Bader charge is not an oxidation state: in a salt it's usually smaller, and in an alloy it also counts how the atoms share the space.", "Our own script averages the atoms' charges, and gives any maximum of the density on a bond between two like atoms of a non-metal or metalloid to those atoms.", "The values leave out spin–orbit coupling.", "The remaining notes are on the crystal's structure and ground state.", "A partly filled 5f shell has several states in r²SCAN, and a calculation can end in one that is up to 0.1 eV per atom above the lowest, with another gap and another ranking of the magnetic orders.", "The ground state's moments on neptunium are the spins alone, without the orbital moments that spin–orbit coupling brings. The real moments on neptunium, and their order, may be quite different, or they may vanish.", "r²SCAN puts the filled 5f levels of neptunium too high and the empty ones too low, so the real gap may be much wider than r²SCAN's.", "r²SCAN can choose the wrong magnetic order, or give one to a crystal that really has none."], "caution": "The crystal's structure or ground state is in some doubt; see the notes after the results.", "values": {"mean_charges_e": {"K": 0.83, "Li": 0.87, "Np": 2.04, "S": -1.36}, "charges_of_unlike_sites_e": {"S1": -1.44, "S2": -1.28}, "mean_basin_volumes_Å3": {"K": 22.0, "Li": 3.4, "Np": 19.2, "S": 34.9}}, "structure": {"cell": {"a": 14.724, "b": 4.074, "c": 7.466, "beta": 110.46}, "sites": [["K", "4i", 0.1382, 0, 0.5622], ["Li", "4i", 0.3169, 0, 0.0109], ["Np", "2a", 0, 0, 0], ["S", "4i", 0.195, 0, 0.1689], ["S", "4i", 0.4824, 0, 0.2307]], "relaxed_in": "r²SCAN", "starting_structure": "a calculated one from the Alexandria database"}, "ground_state": {"method": "r²SCAN", "program": "our DFT code", "energy_above_hull_meV_per_atom": null, "magnetic_order": "ferromagnetic", "kind_of_order_is_decided_in_this_method": false}, "notes_on_the_results": {"notes": ["The remaining notes are on the crystal's structure and ground state.", "The magnetic order is undecided, since the lowest states are too close to rank with confidence.", "The gap can differ in other magnetic orders that lie close in energy.", "The f electrons can settle in several states here, and a plain start needn't reach the lowest. So after a first relaxation and search of the magnetic orders, our DFT code searched for it, on coarse settings and with no symmetry imposed. The r²SCAN structure and order were then found again, starting from that search's orbitals. A lower state may still exist, as in a larger cell. The crystal isn't compared with competing phases, since their orbitals weren't searched in that way. The ground state wasn't run with spin–orbit coupling."]}, "run_times": {"this_property": ["Our DFT code, r²SCAN single point with Bader charges (9 atoms, 200 k-points, spin-polarised): 67 s on 4 vCPUs (Intel Xeon)."]}}